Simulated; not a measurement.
{"formula": "SrBe2MnF8", "space_group": "C2/m", "property": "magnetic ground state among collinear orders", "method": {"name": "r²SCAN+U (U = 1.7 eV on Mn)", "program": "dft", "known_error": "On oxides and halides with a U in our tests, it told rightly whether a magnet has a net moment or is an antiferromagnet in 158 of 184, missed measured ordered moments by 0.3 μB on average, and gave an order to 10 of 11 that really have none. Its competing phases and elements may have used any of our builds. Put on one zero, their energies agreed within 0.13 meV per atom in nine of ten, but about one magnetic run in fifty ended in another state."}, "notes": ["The moments are spins alone, and a site's is that within a sphere whose radius is about 0.4 of its atom's shortest bond.", "In our tests on five chlorides and bromides, the gap in r²SCAN with a U was up to 1.5 eV too narrow. We have tested no fluoride, whose gap may be several eV too narrow."], "caution": "Some of these results are doubtful; see the notes after them.", "structure": {"cell": {"a": 7.869, "b": 5.317, "c": 7.508, "beta": 93.35}, "sites": [["Sr", "2a", 0, 0, 0], ["Be", "4i", 0.3779, 0, 0.7302], ["Mn", "2c", 0, 0, 0.5], ["F", "4i", 0.2558, 0, 0.5658], ["F", "4i", 0.3, 0, 0.9153], ["F", "8j", 0.0114, 0.2566, 0.276]], "relaxed_in": "r²SCAN+U (U = 1.7 eV on Mn)", "starting_structure": "a calculated one from the Alexandria database"}, "values": {"magnetic_order": "ferromagnetic", "kind_of_order_is_decided_in_this_method": false, "net_moment_μB_per_formula_unit": 5.0, "magnetisation_T": 0.37, "site_moments_μB": {"Mn": 4.21}, "list_of_orders": [{"order": "spins opposed in half of the Mn–Mn pairs at 4.75 Å and none at 7.51 Å", "energy_meV_per_magnetic_atom": -0.1}, {"order": "spins opposed in half of the Mn–Mn pairs at 4.75 Å and all at 7.51 Å", "energy_meV_per_magnetic_atom": -0.1}, {"order": "spins opposed in all of the Mn–Mn pairs at 4.75 Å and none at 7.51 Å", "energy_meV_per_magnetic_atom": -0.1}, {"order": "spins opposed in all of the Mn–Mn pairs at 4.75 Å and all at 7.51 Å", "energy_meV_per_magnetic_atom": -0.1}, {"order": "parallel spins", "energy_meV_per_magnetic_atom": 0}]}, "ground_state": {"method": "r²SCAN+U", "program": "dft", "energy_above_hull_meV_per_atom": 38}, "notes_on_the_results": {"notes": ["By their coarse meshes of k-points, the list's energies can be several meV off.", "The lowest orders that were compared lie within 1 meV per magnetic atom of each other, so in this method the crystal would order only below about 10 K, if at all, unless other pairs of spins couple more strongly.", "The magnetic order is undecided, since the lowest states are too close to rank with confidence. One of them has opposed spins and no net moment, and the values are for another.", "No state is clearly lower than this one, of those found from six collinear starts. The list's distances and energies, per Mn, are from rougher runs with fewer k-points, on the structure relaxed from parallel spins. With the full k-points, and relaxed only where that promised a gain, the best other state lies 0.1 meV per Mn lower. That is so slight that parallel spins are shown by convention. The gap depends on the order: in r²SCAN+U and on the same k-points, another state, with opposed spins and no net moment, has a gap that is 0.15 eV wider. The list leaves out further states, from 0.0 up."]}}